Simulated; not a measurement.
{"material": "amorphous Si₉₂P₈ oxide", "family": "silicate glasses and oxynitrides", "design": {"base": "Si", "second": "P", "second_percent": 8, "third": null, "third_percent": 0, "fourth": null, "fourth_percent": 0, "nitrogen": 0}, "nominal_atomic_percent": {"O": 67.11, "P": 2.63, "Si": 30.26}, "method": "One cell of this glass, which learned potentials quenched from the melt and DFT then relaxed. One cell's values scatter about the glass's. Springs kept the hot anions from pairing. So fast a quench leaves more disorder than a real glass has, and the composition may really crystallise or unmix. VASP then calculated the cells in r²SCAN+rVV10 at one k-point, without spin. A cell counts as relaxed if no force is over 0.15 eV/Å. A learned potential proposes how the ions follow a strain or a field, and directions in which it slides are pinned. That can leave one cell's modulus a fifth too high. The moduli are Voigt's averages, an upper bound. Neighbours are counted within 1.32 times the cation's usual distance to its three nearest anions, and their means are over the cations. The mean bond length averages each kind of bond's median. The formation energy is from the elements' crystals and molecules, whose runs had their own cutoff and k-meshes, with no correction. The electrons' responses are plain r²SCAN's. The spectrum is of independent electrons on a finer mesh, with the empty bands raised by HSE06's shift. Tauc's line is fitted where α is 30,000 to 200,000 per cm, and no gap is given where it ends well below the cells' lowest transitions. The index is at 633 nm, from ε∞ in a finite field, with that spectrum's dispersion.", "check_against_measurements": {"summary": "Against measurements on dense films and bulk glasses of oxides and oxynitrides, this method's mean error, and its root-mean-square error in a change, were: density 1% low and 5% (45 cases); Young's modulus 18% low and 21% (29 cases); index 1% high and 3% (34 cases); dielectric constant κ 3% low and 37% (76 cases); Tauc gap 13% low and 23% (31 cases, and 1 with no value). Over amorphous materials of all sorts, they were 1% high and 2% for 50 bond lengths, and 1% high and 13% for 53 coordination numbers. No formation energy or thermal conductivity was compared.", "properties": {"density": {"bar": "met", "least_change_taken_as_resolved": "12%"}, "Young's modulus": {"bar": "missed, with an error in a change of 21% (23% among films), against a bar of 11% and 64% for predicting no change", "least_change_taken_as_resolved": "26%"}, "refractive index": {"bar": "missed, with an error in a change of 4.1% among films, against a bar of 3.5% and 19% for predicting no change", "least_change_taken_as_resolved": "7%"}, "dielectric constant κ": {"bar": "missed, with an error in a change of 37% (45% among films), against a bar of 15% and 90% for predicting no change", "least_change_taken_as_resolved": "57%"}, "Tauc gap": {"bar": "missed, with an error in a change of 23%, against a bar of 9% and 39% for predicting no change", "least_change_taken_as_resolved": "26%"}, "mean bond length": {"bar": "missed, with an error in a change of 2.7% among films, against a bar of 2% and 22% for predicting no change", "least_change_taken_as_resolved": "4%"}, "mean coordination number": {"bar": "missed, with an error in a change of 13% (15% among films), against a bar of 10% and 69% for predicting no change", "least_change_taken_as_resolved": "17%"}}}, "atoms_in_the_cell": {"O": 67, "P": 2, "Si": 31}, "density_g_per_cm3": 2.169, "youngs_modulus_gpa": 69.095, "mean_coordination": 4.0, "mean_bond_length_angstrom": 1.612, "formation_energy_ev_per_atom": -2.932, "static_dielectric_constant": 3.796, "refractive_index": 1.454, "tauc_gap_ev": 8.077, "bulk_modulus_gpa": 41.412, "shear_modulus_gpa": 28.273, "electronic_dielectric_constant": 2.092, "hse06_gap_between_levels_at_gamma_ev": 4.772, "failures": [], "structure_from_the_learned_potential": {"cubic_cell_side_angstrom": 11.536, "positions_angstrom": {"O": [[7.45, 6.762, 9.881], [5.483, 5.546, 6.694], [0.425, 6.08, 8.506], [3.017, 7.744, 10.452], [9.821, 4.824, 0.472], [11.428, 6.587, 10.851], [9.565, 7.538, 5.874], [4.208, 2.688, 7.599], [6.373, 3.069, 6.471], [0.843, 5.291, 1.388], [7.528, 10.631, 3.128], [0.686, 8.412, 9.361], [9.573, 1.362, 3.467], [8.036, 5.0, 6.631], [2.116, 1.508, 6.651], [9.102, 2.808, 5.524], [3.616, 10.257, 6.402], [6.562, 4.492, 8.792], [6.312, 1.622, 1.34], [7.772, 9.518, 5.57], [7.945, 3.672, 1.984], [9.577, 3.603, 8.043], [4.86, 5.936, 4.175], [0.938, 9.48, 3.765], [4.728, 1.07, 5.647], [4.171, 3.517, 5.005], [0.146, 3.695, 9.553], [8.086, 2.074, 11.153], [6.94, 11.375, 11.163], [0.621, 0.166, 10.747], [10.614, 1.269, 0.997], [9.641, 10.93, 10.913], [11.258, 1.861, 7.406], [0.22, 6.982, 4.635], [0.453, 11.41, 5.527], [10.487, 7.091, 1.654], [10.01, 10.585, 2.294], [7.72, 7.913, 7.59], [4.802, 7.928, 6.083], [2.868, 4.705, 3.034], [8.787, 8.381, 3.129], [2.004, 3.876, 7.872], [5.574, 1.843, 10.466], [9.905, 7.51, 9.07], [3.314, 6.045, 0.849], [8.003, 6.262, 1.651], [7.027, 7.071, 5.144], [10.538, 5.023, 5.986], [2.39, 8.091, 5.358], [2.892, 8.295, 7.924], [7.82, 0.454, 5.344], [7.096, 4.713, 11.325], [2.362, 5.225, 10.085], [4.947, 5.929, 10.307], [8.134, 9.396, 0.838], [7.048, 2.259, 3.832], [5.491, 10.508, 4.602], [0.851, 11.186, 8.114], [9.503, 5.938, 3.788], [0.538, 0.452, 3.017], [5.333, 3.783, 2.623], [2.848, 11.305, 4.189], [2.563, 10.26, 9.763], [8.012, 9.328, 9.768], [2.374, 1.475, 9.232], [10.252, 1.63, 9.81], [2.03, 7.235, 2.818]], "P": [[11.341, 7.157, 9.436], [6.737, 1.465, 11.289]], "Si": [[8.226, 4.813, 0.915], [4.334, 4.458, 3.7], [9.137, 6.93, 2.566], [0.726, 0.696, 6.878], [7.108, 10.683, 4.687], [11.019, 5.87, 0.753], [4.87, 2.579, 6.126], [8.026, 8.01, 6.005], [3.449, 6.214, 10.795], [8.618, 9.779, 2.325], [2.682, 2.382, 7.904], [3.423, 8.654, 6.442], [6.481, 5.464, 10.062], [1.626, 0.037, 9.503], [8.153, 10.329, 11.043], [5.518, 6.614, 5.484], [10.357, 6.365, 5.097], [4.145, 11.198, 5.178], [1.278, 4.704, 9.028], [1.382, 7.963, 4.115], [6.605, 4.501, 7.196], [8.406, 1.737, 4.536], [10.618, 0.662, 11.032], [2.356, 8.72, 9.372], [2.253, 5.823, 2.047], [6.628, 2.816, 2.38], [10.695, 2.672, 8.716], [8.231, 7.905, 9.094], [9.338, 4.05, 6.506], [10.55, 0.572, 2.455], [1.232, 11.044, 4.125]]}}, "structure_relaxed_by_dft": {"cubic_cell_side_angstrom": 11.534, "positions_angstrom": {"O": [[7.473, 6.724, 9.907], [5.483, 5.549, 6.715], [0.422, 6.084, 8.493], [3.023, 7.731, 10.425], [9.81, 4.803, 0.476], [11.415, 6.548, 10.837], [9.561, 7.535, 5.871], [4.217, 2.689, 7.619], [6.378, 3.078, 6.465], [0.84, 5.273, 1.384], [7.544, 10.63, 3.147], [0.666, 8.402, 9.39], [9.578, 1.365, 3.466], [8.038, 5.018, 6.615], [2.129, 1.498, 6.655], [9.084, 2.833, 5.495], [3.616, 10.268, 6.411], [6.594, 4.483, 8.791], [6.284, 1.659, 1.304], [7.771, 9.513, 5.593], [7.935, 3.676, 2.026], [9.557, 3.6, 8.023], [4.837, 5.945, 4.202], [0.937, 9.486, 3.74], [4.723, 1.08, 5.655], [4.16, 3.525, 5.027], [0.137, 3.696, 9.528], [8.173, 2.021, 11.239], [6.935, 11.386, 11.151], [0.588, 0.176, 10.747], [10.611, 1.288, 0.994], [9.623, 10.931, 10.905], [11.259, 1.879, 7.372], [0.23, 6.999, 4.642], [0.464, 11.405, 5.519], [10.482, 7.083, 1.637], [10.016, 10.592, 2.285], [7.71, 7.885, 7.604], [4.801, 7.931, 6.125], [2.862, 4.708, 3.04], [8.803, 8.381, 3.128], [2.0, 3.872, 7.848], [5.698, 1.917, 10.392], [9.9, 7.49, 9.073], [3.307, 6.032, 0.836], [7.997, 6.255, 1.652], [7.017, 7.073, 5.147], [10.551, 5.026, 5.982], [2.419, 8.113, 5.317], [2.83, 8.309, 7.904], [7.85, 0.452, 5.359], [7.084, 4.676, 11.346], [2.362, 5.221, 10.064], [4.954, 5.911, 10.301], [8.124, 9.408, 0.848], [7.028, 2.206, 3.818], [5.502, 10.522, 4.616], [0.835, 11.197, 8.113], [9.512, 5.936, 3.784], [0.545, 0.466, 3.01], [5.327, 3.79, 2.653], [2.853, 11.304, 4.19], [2.535, 10.26, 9.774], [8.005, 9.298, 9.785], [2.362, 1.477, 9.236], [10.244, 1.623, 9.771], [2.017, 7.231, 2.797]], "P": [[11.332, 7.142, 9.439], [6.787, 1.485, 11.274]], "Si": [[8.219, 4.794, 0.931], [4.32, 4.466, 3.721], [9.138, 6.926, 2.56], [0.727, 0.7, 6.867], [7.119, 10.684, 4.707], [11.013, 5.848, 0.75], [4.872, 2.585, 6.141], [8.022, 7.999, 6.019], [3.452, 6.202, 10.781], [8.627, 9.78, 2.331], [2.687, 2.38, 7.908], [3.413, 8.665, 6.441], [6.487, 5.432, 10.075], [1.6, 0.043, 9.512], [8.138, 10.327, 11.04], [5.508, 6.622, 5.505], [10.367, 6.37, 5.092], [4.147, 11.206, 5.185], [1.275, 4.703, 9.007], [1.388, 7.972, 4.095], [6.616, 4.507, 7.197], [8.405, 1.735, 4.528], [10.579, 0.683, 11.026], [2.336, 8.72, 9.371], [2.247, 5.814, 2.038], [6.61, 2.814, 2.382], [10.684, 2.674, 8.689], [8.226, 7.876, 9.107], [9.337, 4.064, 6.488], [10.556, 0.584, 2.446], [1.237, 11.046, 4.111]]}}, "run_times": ["melt and quench on the learned potential PET-MAD-S 1.6 (with VASP's single points, to correct its pressure), 6 runs (100 to 101 atoms): 3,804 to 4,743 s each on 4 vCPUs (AMD EPYC, Intel Xeon).", "r²SCAN+rVV10 relaxation in VASP, 6 runs (100 to 101 atoms): 264 to 509 s each on 16 vCPUs (AMD EPYC, Intel Xeon).", "r²SCAN response to a field in VASP, 4 runs (100 to 101 atoms): 1,006 to 1,829 s each on 16 vCPUs (AMD EPYC, Intel Xeon).", "r²SCAN response to a field in VASP (again, by damped steps, as the Born charges had missed their sum rule), 3 runs (100 to 101 atoms): 1,670 to 2,924 s each on 16 vCPUs (AMD EPYC).", "r²SCAN+rVV10 force constants in VASP, 4 runs (100 to 101 atoms): 435 to 717 s each on 16 vCPUs (AMD EPYC, Intel Xeon).", "r²SCAN+rVV10 elastic constants in VASP, 6 runs (100 to 101 atoms): 817 to 1,440 s each on 16 vCPUs (AMD EPYC).", "HSE06 levels in VASP, 4 runs (100 to 101 atoms): 117 to 159 s each on 16 vCPUs (AMD EPYC).", "r²SCAN optical spectrum in VASP, 4 runs (100 to 101 atoms): 419 to 1,061 s each on 16 vCPUs (AMD EPYC, Intel Xeon)."]}